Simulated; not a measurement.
{"material": "amorphous SiO₂/largely crystalline HfO₂ with an oxide layer of 75% Y and 25% Sc", "family": "dipole layers between amorphous silica and largely crystalline hafnia", "design": {"dopant": "Y", "codopant": "Sc", "share": 25}, "added_cations_1e14_per_cm2": {"Sc": 1.81, "Y": 5.44}, "method": "Learned potentials made this structure. NEP89 quenched the two films, and PET-MAD relaxed them, and then, with every mass set to 25 u, melted the middle of the stack at 5000 K, held it at 3200 K for 4.5 ps, cooled it to 1400 K in 9 ps and then to 100 K, and relaxed it. r²SCAN at 500 eV (PAW, Γ point, dipole correction) then relaxed it for up to 12 steps, towards 0.12 eV/Å. Atoms tagged 0 stayed where the potentials put them, and those tagged 2 moved as one body. The undoped stacks' and crystalline oxides' values were calculated beforehand in the DFT code, with the same PAW files. A threshold shift is the vacuum step of a blank, which is the same stack with a layer of HfO₂, less this stack's.", "check_against_measurements": "This method missed its check: for six elements, differences between mean shifts were 0.32 V off, where 0.25 was allowed and predicting no change gives 0.44. That supports a large change's direction, and not its size. The other quantities are unchecked. Measured with Sc alone, in other stacks: −0.05 V for a whole film of its oxide, with fixed charge taken out (Adachi et al., ECS Transactions 11(4), 157, 2007). Measured with Y alone, in other stacks: −0.14 V for 0.1 nm of its oxide, and −0.22 V for 0.7 nm (Zheng et al., IEEE Transactions on Electron Devices, 2022).", "limits": "There is no silicon channel, gate metal or fixed charge, and the layer was put at the interface by hand. The potentials have no explicit long-range electrostatics. PET-MAD's energies favour large dipoles more than r²SCAN's do, so it probably exaggerates differences between layers. The slab's free faces can set its gap. The melt's height is fixed by an assumed volume for each oxide, which the added thickness mostly repeats.", "note": "This is one small glass. Its step scatters from glass to glass by 0.6 to 1.2 V, depending on the layer, so only the mean of many is a prediction. A state's shares are as the DFT code divides it among the atoms, and another division would give other shares.", "zero_of_the_shifts": "The blank only adds HfO₂ to HfO₂, which should shift nothing, yet its vacuum step lies 0.26 ± 0.05 V from that of the stack with no layer, for an unknown cause. So the zero of these shifts is unsure by about that much, and those from the blank were mostly more negative than the measured ones.", "threshold_shift_of_all_cells_V": {"mean": -0.371, "standard_error": 0.071, "cells": 128, "mean_from_the_stack_with_no_layer": -0.106}, "r2SCAN": {"vacuum_step_hafnia_less_silica_eV": -1.336, "slab_gap_eV": 4.311, "highest_filled_state_shares": {"Si": 0.01, "O": 0.95, "Hf": 0.02, "Y": 0.02, "Sc": 0.0}, "lowest_empty_state_shares": {"Si": 0.0, "O": 0.39, "Hf": 0.6, "Y": 0.0, "Sc": 0.0}, "threshold_shift_V": -0.756, "largest_force_left_eV_per_angstrom": 0.118, "dopants": {"Sc": {"effective_coordination_number": 4.25, "oxygen_bond_angstrom": 2.052, "share_of_its_oxygens_on_Si": 0.22, "share_of_its_oxygens_on_Hf": 0.78}, "Y": {"effective_coordination_number": 5.33, "oxygen_bond_angstrom": 2.258, "share_of_its_oxygens_on_Si": 0.28, "share_of_its_oxygens_on_Hf": 0.72}}, "Si_O_Si_bridges": 43, "oxygens_on_one_Si": 10, "O_O_bonds": 0}, "structure_from_the_learned_potentials": {"cell_angstrom": [10.5, 10.5, 29.0], "elements": "Si O Si Si Si O O O O Si O O Si O O O O O Si O O Si O O Si Si O Si O Si O O O O Si O O Si O Si O O O Si Si O Si Si Si O Si O O O Si O O O O O O O O Si O O O O O Si O O O Hf Hf Hf Hf Hf Hf O Hf O Hf O O O O O Hf Hf O O O O Hf O O O Hf O O O O O Hf O O O O Hf Hf Hf Hf O O O O O O O O Hf O Hf O O O Hf O O O O Hf O O O O Hf O Hf O O Hf O Y O O O Sc Y O O O Y O O O Sc Y Y O Y O O", "tags": "11110110001110111110001100100110001001000111100100111100011001000011011112122121111121212221122221111212121121221211221111211221112211222222122211111111111111111111", "positions_angstrom": [[9.909, 0.131, 14.0], [0.589, 9.543, 13.996], [7.063, 7.81, 12.14], [2.469, 7.598, 9.463], [8.864, 7.868, 6.346], [10.378, 2.288, 11.741], [1.804, 6.521, 10.497], [5.533, 2.681, 6.683], [7.373, 4.471, 6.043], [2.384, 2.802, 8.899], [3.836, 9.879, 13.255], [9.136, 3.899, 10.215], [5.126, 5.228, 11.821], [10.433, 10.126, 8.574], [4.843, 10.302, 10.687], [8.843, 1.067, 9.877], [9.824, 6.77, 9.747], [3.215, 1.665, 9.703], [8.311, 7.258, 9.39], [9.747, 3.645, 5.394], [7.304, 3.575, 8.487], [9.928, 2.061, 5.774], [6.025, 6.559, 12.074], [9.281, 0.127, 12.466], [4.35, 5.27, 8.803], [6.373, 3.944, 7.194], [2.663, 8.904, 10.34], [0.784, 9.171, 7.562], [3.167, 4.187, 8.684], [0.29, 6.509, 11.027], [10.495, 7.664, 12.075], [6.188, 0.344, 5.664], [8.029, 0.079, 7.51], [1.421, 7.861, 8.247], [0.07, 3.631, 10.887], [2.064, 2.247, 7.435], [4.922, 0.519, 8.017], [6.203, 2.384, 11.689], [10.311, 8.581, 6.425], [8.949, 4.845, 6.176], [3.718, 6.763, 8.882], [1.991, 3.226, 13.851], [8.021, 7.445, 13.423], [8.431, 4.576, 8.975], [4.678, 0.975, 9.584], [1.906, 10.106, 6.879], [2.13, 1.106, 6.302], [9.073, 1.367, 11.457], [5.07, 1.144, 6.517], [5.334, 5.141, 7.534], [5.093, 10.246, 12.302], [6.29, 9.186, 12.528], [5.734, 2.108, 10.17], [7.532, 5.852, 9.39], [7.746, 10.481, 5.904], [3.649, 1.097, 5.718], [9.071, 6.394, 5.671], [5.054, 4.972, 10.231], [5.914, 3.84, 12.374], [9.815, 1.931, 7.403], [0.899, 1.515, 5.303], [5.532, 1.292, 12.717], [9.45, 4.824, 7.733], [9.256, 0.728, 8.342], [8.181, 7.773, 7.831], [7.981, 8.925, 5.464], [3.741, 5.302, 12.583], [8.729, 10.145, 15.019], [8.751, 1.072, 5.187], [1.334, 2.301, 14.969], [7.724, 8.099, 10.651], [1.099, 3.25, 9.733], [0.04, 8.62, 18.064], [7.104, 9.126, 23.384], [8.932, 7.442, 18.223], [8.854, 6.542, 22.285], [5.351, 1.29, 22.283], [3.576, 5.291, 19.723], [5.352, 6.539, 22.286], [3.564, 6.389, 18.062], [6.897, 5.121, 19.557], [8.872, 0.973, 20.106], [8.798, 2.134, 18.256], [4.978, 4.217, 18.748], [1.85, 10.421, 23.754], [5.348, 6.228, 20.27], [0.107, 5.133, 21.806], [1.821, 6.4, 20.144], [0.103, 9.128, 23.385], [1.852, 6.54, 22.29], [0.099, 10.382, 21.801], [1.791, 0.99, 20.111], [10.094, 3.603, 18.517], [3.6, 10.378, 21.799], [0.103, 3.876, 23.387], [7.104, 2.403, 21.995], [1.85, 2.727, 23.81], [5.364, 9.1, 19.574], [7.17, 10.022, 16.227], [3.707, 0.795, 18.002], [7.355, 3.231, 19.152], [8.854, 7.977, 23.812], [2.098, 9.026, 19.483], [5.352, 10.418, 23.755], [7.178, 9.934, 19.68], [0.104, 7.659, 21.995], [6.873, 6.027, 17.802], [7.242, 0.728, 18.004], [8.85, 10.419, 23.759], [3.758, 10.223, 19.728], [8.854, 1.291, 22.284], [3.603, 9.126, 23.383], [0.121, 10.087, 19.631], [1.852, 7.98, 23.813], [5.343, 1.128, 20.182], [1.946, 7.18, 13.754], [7.104, 10.376, 21.799], [3.602, 7.652, 21.997], [7.537, 8.799, 17.818], [8.917, 6.925, 16.154], [6.287, 5.258, 15.195], [4.948, 5.254, 16.801], [0.102, 2.41, 21.992], [2.338, 5.232, 14.036], [8.879, 8.833, 19.945], [7.103, 7.653, 21.996], [8.849, 5.168, 23.756], [1.913, 7.67, 18.017], [10.444, 0.861, 18.059], [10.454, 1.582, 14.435], [5.352, 2.726, 23.809], [3.599, 5.126, 21.803], [0.358, 5.004, 19.668], [8.848, 6.019, 19.868], [7.1, 5.127, 21.801], [3.602, 2.403, 21.996], [5.35, 5.168, 23.759], [3.601, 3.875, 23.386], [8.854, 2.727, 23.812], [1.85, 1.292, 22.281], [5.072, 3.323, 16.394], [5.353, 7.978, 23.81], [7.103, 3.874, 23.384], [1.852, 5.17, 23.766], [1.782, 2.051, 18.027], [0.896, 3.197, 16.287], [0.31, 5.369, 14.814], [0.293, 5.004, 11.725], [10.009, 4.625, 16.431], [10.258, 7.422, 14.286], [2.098, 3.906, 19.35], [0.308, 6.066, 17.911], [5.846, 0.923, 15.752], [3.814, 10.174, 15.623], [2.667, 8.681, 16.597], [2.323, 1.236, 15.686], [5.956, 8.616, 15.569], [7.129, 7.008, 15.242], [2.024, 8.798, 12.406], [6.593, 3.037, 14.981], [3.403, 5.391, 15.619], [5.498, 2.117, 18.183], [7.779, 2.197, 11.974], [8.349, 3.069, 16.386]]}, "structure_after_r2SCAN": {"cell_angstrom": [10.5, 10.5, 29.0], "elements": "Si O Si Si Si O O O O Si O O Si O O O O O Si O O Si O O Si Si O Si O Si O O O O Si O O Si O Si O O O Si Si O Si Si Si O Si O O O Si O O O O O O O O Si O O O O O Si O O O Hf Hf Hf Hf Hf Hf O Hf O Hf O O O O O Hf Hf O O O O Hf O O O Hf O O O O O Hf O O O O Hf Hf Hf Hf O O O O O O O O Hf O Hf O O O Hf O O O O Hf O O O O Hf O Hf O O Hf O Y O O O Sc Y O O O Y O O O Sc Y Y O Y O O", "tags": "11110110001110111110001100100110001001000111100100111100011001000011011112122121111121212221122221111212121121221211221111211221112211222222122211111111111111111111", "positions_angstrom": [[9.9, 0.059, 13.9], [0.597, 9.495, 13.936], [7.046, 7.819, 12.113], [2.482, 7.614, 9.446], [8.864, 7.868, 6.346], [10.346, 2.306, 11.739], [1.81, 6.554, 10.486], [5.533, 2.681, 6.683], [7.373, 4.471, 6.043], [2.384, 2.802, 8.899], [3.836, 9.843, 13.18], [9.127, 3.926, 10.226], [5.136, 5.226, 11.778], [10.433, 10.126, 8.574], [4.868, 10.29, 10.646], [8.831, 1.099, 9.856], [9.818, 6.741, 9.71], [3.222, 1.673, 9.705], [8.306, 7.252, 9.379], [9.747, 3.645, 5.394], [7.304, 3.575, 8.487], [9.928, 2.061, 5.774], [5.963, 6.599, 12.048], [9.304, 0.064, 12.356], [4.35, 5.27, 8.803], [6.373, 3.944, 7.194], [2.679, 8.93, 10.3], [0.784, 9.171, 7.562], [3.167, 4.187, 8.684], [0.289, 6.51, 10.987], [10.465, 7.672, 12.01], [6.188, 0.344, 5.664], [8.029, 0.079, 7.51], [1.421, 7.861, 8.247], [0.068, 3.632, 10.873], [2.064, 2.247, 7.435], [4.922, 0.519, 8.017], [6.204, 2.385, 11.636], [10.311, 8.581, 6.425], [8.949, 4.845, 6.176], [3.718, 6.763, 8.882], [1.962, 3.123, 13.652], [8.006, 7.403, 13.367], [8.428, 4.58, 8.972], [4.678, 0.975, 9.568], [1.906, 10.106, 6.879], [2.13, 1.106, 6.302], [9.07, 1.361, 11.435], [5.07, 1.144, 6.517], [5.334, 5.141, 7.534], [5.097, 10.247, 12.259], [6.328, 9.229, 12.5], [5.744, 2.109, 10.123], [7.523, 5.852, 9.382], [7.746, 10.481, 5.904], [3.649, 1.097, 5.718], [9.071, 6.394, 5.671], [5.102, 4.965, 10.192], [5.95, 3.847, 12.317], [9.815, 1.931, 7.403], [0.899, 1.515, 5.303], [5.49, 1.314, 12.663], [9.45, 4.824, 7.733], [9.256, 0.728, 8.342], [8.181, 7.773, 7.831], [7.981, 8.925, 5.464], [3.713, 5.235, 12.459], [8.704, 10.042, 14.874], [8.751, 1.072, 5.187], [1.302, 2.234, 14.796], [7.716, 8.097, 10.631], [1.082, 3.225, 9.716], [0.004, 8.484, 17.868], [7.072, 8.956, 23.153], [8.891, 7.311, 18.056], [8.822, 6.372, 22.054], [5.32, 1.12, 22.052], [3.549, 5.155, 19.499], [5.32, 6.37, 22.056], [3.526, 6.259, 17.852], [6.864, 4.98, 19.335], [8.836, 0.833, 19.878], [8.764, 1.997, 18.028], [4.952, 4.085, 18.529], [1.819, 10.251, 23.523], [5.319, 6.087, 20.041], [0.075, 4.964, 21.575], [1.793, 6.258, 19.924], [0.071, 8.959, 23.154], [1.82, 6.37, 22.059], [0.068, 10.213, 21.57], [1.755, 0.846, 19.881], [10.061, 3.451, 18.322], [3.569, 10.208, 21.568], [0.071, 3.707, 23.156], [7.072, 2.234, 21.764], [1.818, 2.557, 23.58], [5.325, 8.967, 19.298], [7.112, 9.912, 16.018], [3.674, 0.655, 17.768], [7.315, 3.094, 18.925], [8.822, 7.808, 23.581], [2.069, 8.882, 19.286], [5.32, 10.249, 23.525], [7.134, 9.806, 19.455], [0.072, 7.489, 21.764], [6.856, 5.918, 17.587], [7.208, 0.599, 17.784], [8.819, 10.25, 23.529], [3.723, 10.084, 19.498], [8.822, 1.121, 22.054], [3.571, 8.957, 23.152], [0.088, 9.954, 19.4], [1.821, 7.81, 23.582], [5.316, 0.972, 19.948], [1.919, 7.116, 13.664], [7.073, 10.207, 21.568], [3.57, 7.483, 21.767], [7.528, 8.681, 17.596], [8.913, 6.773, 16.008], [6.219, 5.162, 15.004], [4.882, 5.125, 16.587], [0.07, 2.241, 21.761], [2.257, 5.148, 13.859], [8.833, 8.692, 19.744], [7.072, 7.483, 21.765], [8.818, 4.999, 23.526], [1.865, 7.525, 17.832], [10.408, 0.724, 17.831], [10.399, 1.524, 14.323], [5.321, 2.557, 23.578], [3.567, 4.956, 21.572], [0.337, 4.853, 19.451], [8.811, 5.873, 19.668], [7.068, 4.957, 21.57], [3.57, 2.234, 21.765], [5.319, 4.998, 23.528], [3.57, 3.705, 23.156], [8.822, 2.558, 23.582], [1.818, 1.122, 22.05], [5.013, 3.208, 16.173], [5.321, 7.808, 23.579], [7.071, 3.705, 23.154], [1.821, 5.0, 23.535], [1.739, 1.936, 17.816], [0.893, 3.147, 16.104], [0.248, 5.284, 14.624], [0.337, 5.006, 11.694], [9.95, 4.53, 16.237], [10.236, 7.374, 14.207], [2.071, 3.77, 19.132], [0.281, 5.924, 17.714], [5.799, 0.824, 15.585], [3.753, 10.093, 15.524], [2.609, 8.551, 16.422], [2.273, 1.156, 15.514], [5.9, 8.488, 15.419], [7.095, 6.884, 15.171], [2.024, 8.759, 12.358], [6.553, 2.935, 14.777], [3.323, 5.248, 15.436], [5.467, 1.99, 17.951], [7.762, 2.149, 11.986], [8.307, 2.971, 16.184]]}, "run_times": ["melt and quench of 2 cells with the learned potential PET-MAD, 64 runs (164 atoms): 2,374 to 6,176 s each on 4 vCPUs (AMD EPYC, Intel Xeon).", "r²SCAN relaxation, 128 runs (164 atoms): 116 to 1,543 s each on 16 vCPUs (AMD EPYC, Intel Xeon).", "HSE06 single point, 4 runs (164 atoms): 417 to 856 s each on 16 vCPUs (AMD EPYC, Intel Xeon)."]}